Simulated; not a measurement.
{"material": "amorphous Hf₉₀Sr₁₀ oxynitride with 17% N", "family": "amorphous high-κ oxides", "design": {"base": "Hf", "second": "Sr", "second_percent": 10, "third": null, "third_percent": 0, "fourth": null, "fourth_percent": 0, "nitrogen": 17}, "nominal_atomic_percent": {"Hf": 32.71, "N": 10.82, "O": 52.83, "Sr": 3.63}, "method": "The learned potential PET-MAD-S 1.6 cooled 6 melts of about 99 atoms (starting temperature 4300 to 4500 K) at 94 to 99 K/ps, with its pressure corrected to DFT's, to 45% of their starting temperature, and then to 300 K in a few ps. r²SCAN+rVV10 then relaxed each glass's atoms and volume at 0 K. Springs kept the hot anions from pairing. So fast a quench leaves more disorder than a real glass has, and the composition may really crystallise or unmix. VASP then calculated the cells in r²SCAN+rVV10 at one k-point, without spin. A cell counts as relaxed if no force is over 0.15 eV/Å. A learned potential proposes how the ions follow a strain or a field, and directions in which it slides are pinned. That can leave one cell's modulus a fifth too high. The moduli are Voigt's averages, an upper bound. Neighbours are counted within 1.32 times the cation's usual distance to its three nearest anions, and their means are over the cations. The mean bond length averages each kind of bond's median. The formation energy is from the elements' crystals and molecules, whose runs had their own cutoff and k-meshes, with no correction. The electrons' responses are plain r²SCAN's. The spectrum is of independent electrons on a finer mesh, with the empty bands raised by HSE06's shift. Tauc's line is fitted where α is 30,000 to 200,000 per cm, and no gap is given where it ends well below the cells' lowest transitions. The index is at 633 nm, from ε∞ in a finite field, with that spectrum's dispersion.", "check_against_measurements": {"summary": "Against measurements on dense films and bulk glasses of oxides and oxynitrides, this method's mean error, and its root-mean-square error in a change, were: density 1% low and 5% (45 cases); Young's modulus 18% low and 21% (29 cases); index 1% high and 3% (34 cases); dielectric constant κ 3% low and 37% (76 cases); Tauc gap 13% low and 23% (31 cases, and 1 with no value). Over amorphous materials of all sorts, they were 1% high and 2% for 50 bond lengths, and 1% high and 13% for 53 coordination numbers. No formation energy or thermal conductivity was compared.", "properties": {"density": {"bar": "met", "least_change_taken_as_resolved": "12%"}, "Young's modulus": {"bar": "missed, with an error in a change of 21% (23% among films), against a bar of 11% and 64% for predicting no change", "least_change_taken_as_resolved": "26%"}, "refractive index": {"bar": "missed, with an error in a change of 4.1% among films, against a bar of 3.5% and 19% for predicting no change", "least_change_taken_as_resolved": "7%"}, "dielectric constant κ": {"bar": "missed, with an error in a change of 37% (45% among films), against a bar of 15% and 90% for predicting no change", "least_change_taken_as_resolved": "57%"}, "Tauc gap": {"bar": "missed, with an error in a change of 23%, against a bar of 9% and 39% for predicting no change", "least_change_taken_as_resolved": "26%"}, "mean bond length": {"bar": "missed, with an error in a change of 2.7% among films, against a bar of 2% and 22% for predicting no change", "least_change_taken_as_resolved": "4%"}, "mean coordination number": {"bar": "missed, with an error in a change of 13% (15% among films), against a bar of 10% and 69% for predicting no change", "least_change_taken_as_resolved": "17%"}}}, "density_g_per_cm3": {"mean": 9.043, "standard_error": 0.041, "cells": 6}, "youngs_modulus_gpa": {"mean": 132.699, "standard_error": 4.812, "cells": 6}, "refractive_index": {"mean": 2.168, "standard_error": 0.01, "cells": 4}, "static_dielectric_constant": {"mean": 19.468, "standard_error": 0.68, "cells": 4}, "tauc_gap_ev": {"mean": 4.154, "standard_error": 0.053, "cells": 4}, "mean_coordination": {"mean": 6.208, "standard_error": 0.038, "cells": 6}, "mean_bond_length_angstrom": {"mean": 2.176, "standard_error": 0.006, "cells": 6}, "formation_energy_ev_per_atom": {"mean": -3.329, "standard_error": 0.012, "cells": 6}, "reuss_lower_bound_on_youngs_modulus_gpa": 115.646, "neighbours": {"Hf": {"N": {"number": 1.201, "median_distance_angstrom": 2.127}, "O": {"number": 4.881, "median_distance_angstrom": 2.112}}, "N": {"Hf": {"number": 3.641, "median_distance_angstrom": 2.127}, "Sr": {"number": 0.266, "median_distance_angstrom": 2.798}}, "O": {"Hf": {"number": 3.016, "median_distance_angstrom": 2.112}, "Sr": {"number": 0.459, "median_distance_angstrom": 2.599}}, "Sr": {"N": {"number": 0.773, "median_distance_angstrom": 2.798}, "O": {"number": 6.545, "median_distance_angstrom": 2.599}}}, "spectrum": {"note": "Near and below the gap it includes the defect states that so fast a quench leaves.", "photon_energy_ev": [3.2, 3.7, 4.2, 4.7, 5.2, 5.7, 6.2, 6.7, 7.2], "epsilon_2": [0.0, 0.0, 0.103, 0.38, 1.123, 2.126, 3.176, 4.112, 4.82]}, "notes_on_the_results": {"remarks": ["HSE06's highest filled and lowest empty levels at Γ, which may be a defect's, lie 3.99, 3.85, 4.54, 3.80 eV apart in the cells. It puts the six levels on each side of the gap 0.89 eV further apart, on average, than r²SCAN does.", "Tauc's line is fitted to the cells' mean r²SCAN spectrum of independent electrons, raised by that much, where α is 30,000 to 200,000 cm⁻¹. α first reaches 10,000 cm⁻¹ at 4.35 eV and 100,000 cm⁻¹ at 5.15 eV.", "The cells' own indices are 2.145, 2.192, 2.160, 2.174, and those cells' mean density is 9.061 g/cm³."]}, "run_times": ["melt and quench on the learned potential PET-MAD-S 1.6 (with VASP's single points, to correct its pressure), 6 runs (94 to 105 atoms): 4,491 to 6,882 s each on 4 vCPUs (AMD EPYC, Intel Xeon).", "r²SCAN+rVV10 relaxation in VASP, 6 runs (94 to 105 atoms): 573 to 1,753 s each on 16 vCPUs (AMD EPYC).", "r²SCAN response to a field in VASP, 4 runs (94 to 105 atoms): 1,580 to 2,645 s each on 16 vCPUs (AMD EPYC).", "r²SCAN+rVV10 force constants in VASP, 4 runs (94 to 105 atoms): 558 to 1,086 s each on 16 vCPUs (AMD EPYC).", "r²SCAN+rVV10 elastic constants in VASP, 6 runs (94 to 105 atoms): 1,043 to 2,188 s each on 16 vCPUs (AMD EPYC, Intel Xeon).", "HSE06 levels in VASP, 4 runs (94 to 105 atoms): 265 to 453 s each on 16 vCPUs (AMD EPYC).", "r²SCAN optical spectrum in VASP, 4 runs (94 to 105 atoms): 902 to 973 s each on 16 vCPUs (AMD EPYC)."]}